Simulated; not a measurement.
{"material": "amorphous Al₆₁La₂₇Nb₁₂ oxide", "nominal_atomic_percent": {"Al": 23.28, "La": 10.31, "Nb": 4.58, "O": 61.83}, "how_its_cells_were_made": "The learned potential PET-MAD-S 1.6 cooled 6 melts of about 100 atoms (starting temperature 3300 to 3900 K) at 73 to 86 K/ps, with its pressure corrected to DFT's, to 45% of their starting temperature, and then to 300 K in a few ps. VASP, in r²SCAN+rVV10 without spin, then relaxed each glass's atoms and volume at 0 K. Springs kept the hot anions from pairing. So fast a quench leaves more disorder than a real glass has, and the composition may really crystallise or unmix.", "cell": "Number 6 of 6. One cell's values scatter about the glass's.", "atoms_in_the_cell": {"Al": 23, "La": 11, "Nb": 4, "O": 61}, "structure": {"method": "A learned potential's quench, last relaxed in r²SCAN+rVV10 by our DFT code.", "cubic_cell_side_angstrom": 10.735, "positions_angstrom": {"Al": [[6.71, 8.27, 8.07], [5.09, 7.06, 0.06], [4.44, 4.07, 1.4], [0.23, 7.03, 7.63], [8.06, 5.72, 7.85], [2.72, 7.6, 2.67], [8.58, 9.31, 5.66], [8.04, 1.12, 0.89], [7.3, 4.09, 2.32], [3.98, 9.36, 9.05], [7.46, 3.91, 5.48], [5.27, 1.76, 10.19], [7.07, 7.6, 2.34], [2.61, 0.8, 8.7], [9.44, 9.78, 2.12], [9.17, 2.99, 7.64], [1.32, 9.8, 2.4], [1.75, 5.39, 5.09], [1.54, 2.8, 6.46], [6.96, 9.39, 0.05], [8.84, 3.12, 10.16], [3.44, 6.45, 7.92], [6.78, 10.66, 3.25]], "La": [[1.1, 9.74, 5.81], [9.15, 6.4, 0.21], [4.23, 10.24, 1.35], [1.48, 4.21, 9.33], [10.08, 10.11, 9.3], [9.54, 6.3, 4.16], [4.88, 9.02, 5.41], [3.44, 1.68, 4.18], [4.78, 5.58, 4.3], [9.7, 1.69, 4.38], [7.06, 0.59, 7.39]], "Nb": [[0.78, 1.5, 0.87], [1.9, 7.55, 10.58], [1.11, 4.38, 2.09], [4.65, 3.24, 7.29]], "O": [[6.53, 0.67, 0.07], [0.18, 8.76, 7.64], [0.69, 6.27, 6.12], [7.36, 8.42, 6.49], [10.66, 10.25, 3.47], [7.7, 3.04, 0.87], [6.71, 6.6, 8.52], [0.66, 4.48, 4.05], [9.65, 1.64, 0.32], [2.83, 9.24, 3.26], [7.74, 5.8, 2.3], [5.22, 0.66, 3.25], [8.06, 3.59, 3.87], [5.0, 1.75, 6.23], [8.55, 10.02, 0.56], [6.45, 9.4, 2.04], [6.9, 7.5, 0.51], [8.19, 2.53, 6.26], [7.27, 10.32, 4.86], [1.84, 5.71, 0.5], [1.7, 6.55, 8.58], [9.32, 10.73, 6.45], [3.27, 10.59, 5.36], [3.86, 7.38, 9.36], [3.02, 4.27, 2.57], [0.11, 7.93, 10.25], [2.59, 9.32, 10.46], [10.51, 5.69, 2.03], [0.13, 3.33, 7.33], [5.72, 2.58, 8.67], [7.65, 9.41, 9.05], [2.72, 3.96, 5.7], [1.18, 1.2, 9.68], [0.19, 10.29, 1.05], [8.25, 4.13, 8.66], [5.95, 7.4, 3.74], [4.43, 2.49, 0.72], [9.54, 6.44, 8.42], [3.86, 7.56, 1.35], [5.28, 9.32, 7.75], [8.78, 1.72, 8.81], [1.79, 3.12, 0.61], [5.78, 4.23, 6.05], [9.84, 8.29, 5.1], [2.15, 0.7, 2.06], [0.16, 2.63, 2.38], [1.27, 8.04, 1.79], [2.73, 2.31, 7.73], [3.92, 6.99, 6.34], [8.79, 8.17, 2.51], [8.24, 5.33, 6.11], [5.0, 5.34, 0.39], [3.73, 4.73, 8.16], [4.12, 0.55, 9.57], [5.6, 3.97, 2.77], [1.11, 1.55, 5.34], [10.16, 4.24, 10.45], [8.29, 0.65, 2.61], [2.59, 6.49, 3.98], [2.61, 9.99, 7.95], [5.27, 9.01, 10.34]]}}, "density": {"method": "The volume that VASP's r²SCAN+rVV10 gave after the learned potential's quench.", "known_error": "It was 4% from the measured density (root mean square) in 45 oxide glasses and dense films.", "g_per_cm3": 4.69}, "thermal_conductivity": {"method": "Calculated by the harmonic theory of Allen and Feldman, in r²SCAN+rVV10 without spin, by our plane-wave PAW DFT code. That relaxed the cell's atoms again at its volume, to 0.003 eV/Å, and found its force constants by perturbation theory, at 500 eV and Γ. They were interpolated to 4×4×4 wavevectors, with the long-ranged forces of the Born charges. A mode's diffusivity sums its couplings to the others by the heat flux, and we gave that sum's delta function a Gaussian's standard deviation of 1.3 meV, which is four spacings of the lower half of the modes. The modes have Bose–Einstein statistics, and the structure is frozen at every temperature. Anharmonicity, the long free paths of sound waves, any electrons' heat and a film's interfaces are left out.", "known_error": "It usually reads low, and it failed its check on films. For about 55 bulk oxide glasses at room temperature, it gave a median 0.8 of the measured value, and 0.65 to 1.1 for eight in ten. About a quarter of those were measured as diffusivities, which we multiplied by our own heat capacities. For 19 oxide and nitride films the median was 0.8 too, but that range was 0.5 to 1.6, and it predicted the changes between one laboratory's films no better than assuming none. In–Zn and In–Ga–Zn oxides read 0.45 to 0.75, and no oxide of Hf or Zr could be checked. Other temperatures are nearly unchecked, and the cold values can be much lower still, as Si₃N₄'s was at 100 K.", "cautions": ["Some of these results are doubtful; see the notes after them."], "at_300_k_w_per_m_k": 0.978, "along_x_y_and_z_at_300_k_w_per_m_k": [0.924, 0.99, 1.02], "by_temperature_w_per_m_k": {"100 K": 0.438, "150 K": 0.639, "200 K": 0.79, "250 K": 0.899, "300 K": 0.978, "400 K": 1.08, "500 K": 1.13, "600 K": 1.17}, "notes_on_the_results": {"cautions": ["In this cell, some interpolated modes away from Γ are imaginary, and are left out."]}}, "dielectric_response": {"method": "Perturbation theory in r²SCAN+rVV10 by our DFT code, on a shifted 2×2×2 mesh, with the ions' part from the harmonic modes at Γ. One soft mode can dominate that part in a cell.", "known_error": "These weren't themselves checked against measurements. In 356 oxide cells both constants were a median 2% above those of a method in VASP, whose static constant erred by about 25% against measured oxides. That one was 1.6 to 1.8 times too high for five of nine films with much La or Zr, and only 0.4 to 0.6 of the four highest measured constants, those of Nb₂O₅, SrTa₂O₆, LaLuO₃ and a bismuth borate.", "electronic_dielectric_constant": 3.68, "static_dielectric_constant": 20.1, "mean_born_charges_e": {"Al": 2.8, "La": 4.13, "Nb": 5.5, "O": -2.16}}, "run_times": ["r²SCAN+rVV10 relaxation, perturbation theory with a field and Allen–Feldman sums in our DFT code (99 atoms): 500 s on 16 vCPUs (AMD EPYC)."]}